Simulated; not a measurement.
{"property": "migration barrier of a dopant or an impurity", "host": "AlN", "host_structure": "wurtzite", "guest": "Au", "defect": "interstitial Au", "charge": -1, "unpaired_electrons": 0, "choice_of_charge": "A rough first look in r²SCAN tried the charges +3, +1 and −1. This one was taken as the lowest of those over part of the gap. It needn't be the stable one at a given Fermi level.", "definition": "The highest point of the lowest path that was found on which the guest can travel without end in at least one direction, counted from the defect's lowest form (a form is a relaxed local minimum), at a fixed charge and spin. As for diffusion in equilibrium, the path needn't pass through that form, though a guest that starts there has to get out of it first. The guest may take a host atom's site while that atom stays beside it (within 3.3 Å for the lowest form, unless the path has a lower one, and about 4.7 Å on the way, or 0.3 Å more in the larger cell). It leaves out the energy to form the defect, and any trapping at others.", "method": "Plane-wave PAW DFT in our DFT code, on the host's r²SCAN lattice, with the supercell fixed and all atoms free. Forms were relaxed from many starts and joined by climbing-image elastic bands, in r²SCAN at 420 eV, in 96 sites with one mean-value k-point. The search then went on from its low forms and hops in 300 sites with the Γ point. In all it took 87 relaxations and 62 bands in r²SCAN. r²SCAN's barrier is from single points on the deciding structures, at 520 eV with one mean-value k-point. HSE06's adds to each of those the change from r²SCAN to HSE06 in the 96-site cell, where both relaxed the forms and the bands. HSE06 had no search of its own. The barrier has no spin polarisation. Single points at 420 eV, with the searches' k-points, then tested the lowest form and the highest saddle against r²SCAN's triplet and, if that lay under 2.5 eV above, against a start with opposite spins. Warnings about magnetism can come from those. A charged cell has a uniform background, and no correction, which would nearly cancel in a barrier. There is no zero-point, thermal, spin–orbit or added dispersion term.", "known_errors": "Against measured barriers of interstitials, r²SCAN missed 13 in covalent semiconductors, mostly silicon, by 0.11 eV on average (at worst 0.75 too low); 5 of H, Li and He in TiO₂, SnO₂ and In₂O₃ by 0.42 eV on average (at worst 1.15 too low); and 10 loosely measured ones, most in nitrides, by 0.43 eV on average (at worst 1.15 too low). HSE06 did about as well. None was of a halogen or in HfO₂, ZrO₂ or Al₂O₃, and a measured barrier can include trapping or be along a harder direction. The search can miss a lower form or path. A second one, with other random starts and twice the effort, moved 3 of 97 barriers by over 0.1 eV. VASP, on the same structures, came within 0.02 eV of 18 r²SCAN barriers of closed-shell defects in hosts with a gap, on average, and 0.11 at worst.", "migration_barrier_eV": {"r2SCAN": 0.47, "HSE06": 0.46}, "r2SCAN_barrier_is_for_travel": "within the (0 0 1) plane", "directions": {"about": "These are r²SCAN's as relaxed, and those by extent count from form A. Directions and planes are in the conventional cell, and stand for their equivalents, which together may span more dimensions than one path does. All but the lowest had a lighter search, and so are upper bounds.", "r2SCAN_barriers_by_extent_of_travel_eV": {"within the (0 0 1) plane": 0.47, "in all three dimensions": 1.94}}, "path": {"about": "Structures and energies here are r²SCAN's as relaxed, before the final single points, and energies count from form A. A letter stands for all of a form's copies by symmetry, and a hop may be taken either way. Up to five of the lowest forms are listed, with those on the path. Other atoms than those named may lie well off their sites.", "forms": {"A": {"r2SCAN_energy_eV": 0.0, "is": "Au between the sites. Nearest to the guest are 1 N at 2.11 Å and 5 Al at 2.20 to 2.55 Å."}, "B": {"r2SCAN_energy_eV": 0.13, "is": "Au 0.9 Å from a site of N, with a displaced N atom 2.1 Å from it. Nearest to the guest are 1 N at 2.08 Å, 1 Al at 2.15 Å and 3 Al at 2.51 to 2.52 Å."}, "C": {"r2SCAN_energy_eV": 0.4, "is": "Au between the sites. Nearest to the guest are 2 N at 2.25 Å, 3 Al at 2.29 to 2.32 Å, 2 N at 2.58 to 2.67 Å and 3 Al at 2.61 to 2.62 Å."}, "D": {"r2SCAN_energy_eV": 0.93, "is": "Au 0.6 Å from a site of N, with a displaced N atom 2.1 Å from it. Nearest to the guest are 1 N at 2.12 Å, 1 Al at 2.16 Å and 3 Al at 2.38 to 2.46 Å."}, "E": {"r2SCAN_energy_eV": 2.2, "is": "Au between the sites. Nearest to the guest are 3 Al at 2.24 Å, 3 N at 2.32 to 2.33 Å and 3 Al at 2.76 to 2.77 Å."}}, "hops": [{"hop": 1, "between": ["A", "C"], "largest_moves": "Au by 0.9 Å and N by 0.8 Å", "r2SCAN_energies_along_it_eV": [0.0, 0.26, 0.47, 0.46, 0.4], "is_the_highest": true}, {"hop": 2, "between": ["A", "A"], "largest_moves": "Au by 1.4 Å", "r2SCAN_energies_along_it_eV": [0.0, 0.07, 0.16, 0.15, 0.0]}], "a_sequence_of_hops_that_repeats": [1, 1, 2], "at_the_highest_saddle": "Nearest to the guest are 1 N at 2.16 Å, 5 Al at 2.27 to 2.57 Å and 3 N at 2.39 to 2.66 Å."}, "r2SCAN_as_relaxed_by_sites_in_the_supercell_eV": {"96": 0.33, "300": 0.47, "96, for the larger cell's form and saddle": 0.32}, "structures": {"about": "The cells are the host's r²SCAN ones. The atoms are those within 4.5 Å of the guest, in Å from it, as r²SCAN relaxed them. The saddle needn't lie beside the lowest form.", "space_group": "P6_3mc (186)", "conventional_cell_ang": [[3.107, 0.0, 0.0], [-1.553, 2.69, 0.0], [0.0, 0.0, 4.978]], "supercell_ang": [[0.0, 0.0, 14.935], [15.533, 0.0, 0.0], [-7.767, 13.452, 0.0]], "lowest_form": ["Au 0.00 0.00 0.00", "N 0.79 -0.46 1.91", "Al 0.67 -0.39 -2.06", "Al -0.91 -1.40 1.70", "Al 0.76 1.48 1.70", "Al -0.79 2.17 -1.07", "Al -2.28 -0.40 -1.07", "N -0.85 2.33 0.94", "N -2.45 -0.43 0.94", "N 0.81 1.60 -1.99", "N -0.98 -1.50 -1.99", "Al -2.39 1.38 1.48", "Al 2.34 -1.35 1.64", "N 2.31 -1.33 -1.82", "N -2.42 1.40 -1.71", "N 2.26 2.29 0.86", "N -0.85 -3.10 0.86", "Al 2.26 2.28 -1.08", "Al -0.85 -3.10 -1.08", "Al 0.74 -0.43 3.81", "N 3.80 -0.43 0.85", "N 2.27 -3.08 0.85", "N -0.96 -1.39 3.56", "N 0.72 1.53 3.56", "Al 3.78 -0.42 -1.07", "Al 2.25 -3.06 -1.07", "Al 0.74 1.55 -3.79", "Al -0.97 -1.42 -3.79", "N 0.72 -0.42 -4.09", "Al 3.80 1.37 1.45", "Al 0.71 -3.98 1.45", "N -2.40 1.38 3.39", "N 3.82 1.38 -1.66", "N 0.72 -4.00 -1.66", "N -0.84 4.05 -1.63", "Al -0.85 4.11 1.46", "N -3.93 -1.30 -1.63", "Al -3.98 -1.32 1.46"], "highest_saddle": ["Au 0.00 0.00 0.00", "N 0.99 0.88 1.70", "Al 0.87 0.82 -1.93", "Al 1.05 -1.08 1.75", "Al -0.61 -1.69 -1.53", "N -0.63 -1.87 1.35", "Al -0.69 1.80 1.55", "Al -2.13 0.83 -1.17", "N -2.28 0.89 0.84", "N 1.08 -1.10 -2.18", "Al -2.22 -0.92 1.48", "N -0.75 1.88 -2.01", "N -2.30 -0.94 -1.91", "N 2.48 -1.85 0.79", "Al 2.45 -1.82 -1.17", "Al 2.54 1.79 1.51", "N 2.48 1.77 -1.85", "N -0.65 3.52 0.75", "Al -0.65 3.53 -1.17", "N 0.98 -1.03 3.58", "Al 0.94 0.89 3.70", "N -0.75 1.82 3.42", "Al -0.65 -3.67 1.45", "N -0.65 -3.58 -1.75", "N -2.27 -0.90 3.37", "N 4.01 0.86 0.76", "Al 0.97 -1.02 -3.97", "N -3.74 -1.82 0.75", "Al 3.98 0.86 -1.15", "Al -0.68 -1.88 3.80", "Al -0.74 1.83 -3.84", "Al -3.75 -1.82 -1.16", "Al 4.02 -0.93 1.37", "N 2.47 3.53 0.76", "Al -3.80 1.78 1.38", "N 0.91 0.89 -4.23", "Al 2.45 3.52 -1.15", "N -3.74 1.75 -1.73", "N 4.02 -0.93 -1.74", "Al -2.25 -0.92 -3.77"]}, "warnings_in_any_run_including_those_set_aside": {"cutoff_below_recommended": "The cutoff of 420 eV is below the recommended 500 eV.", "lost_moment": "An atom or the cell lost its initial magnetic moment.", "neb_end_point": "The last end point is at least 0.095 eV higher than another geometry on the same side of the energy maximum, so the barrier from this end point is underestimated.", "barrier_in_doubt": "The path is highest at an end point, so it has no barrier, to the accuracy of force_tolerance."}, "run_times": ["a first look at one charge, with several r²SCAN relaxations side by side, in our DFT code (97 atoms): 248 s on 16 vCPUs (AMD EPYC).", "a stretch of the search, which is many r²SCAN relaxations and elastic bands, in our DFT code, 2 runs (97 to 301 atoms): 1,864 to 4,045 s each on 16 vCPUs (AMD EPYC).", "r²SCAN single point, in our DFT code, 2 runs (97 atoms): 14 to 16 s each on 16 vCPUs (AMD EPYC).", "r²SCAN single point, at the higher cutoff and on the finer mesh, in our DFT code, 3 runs (301 atoms): 46 to 53 s each on 16 vCPUs (AMD EPYC).", "relaxations in r²SCAN and then in HSE06, in our DFT code, 2 runs (97 atoms): 54 to 56 s each on 16 vCPUs (AMD EPYC).", "elastic bands in r²SCAN and then in HSE06, with their ends' relaxations, in our DFT code (97 atoms): 203 s on 16 vCPUs (AMD EPYC).", "HSE06 single point, in our DFT code (97 atoms): 47 s on 16 vCPUs (AMD EPYC).", "r²SCAN single points that test a closed shell against spin-polarised states, in our DFT code (301 atoms): 171 s on 16 vCPUs (AMD EPYC).", "r²SCAN and HSE06 single points that test a closed shell against spin-polarised states, in our DFT code, 2 runs (97 atoms): 218 to 255 s each on 16 vCPUs (AMD EPYC)."]}